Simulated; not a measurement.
{"formula": "Zr3AuZn2", "space_group": "P4/mmm", "property": "plasma frequency and Fermi velocity", "method": {"name": "r²SCAN", "program": "The DFT code and BoltzTraP2 26.3.1", "known_error": "In our tests on 28 metals, its plasma frequencies missed the measured ones by 13% in the median and were mostly too high, most of all in the magnets Fe and FeSn, at 1.7 and 2.6 times the measured."}, "notes": ["BoltzTraP2 interpolated the bands from 424 irreducible k-points. The sums over the Fermi surface are at 300 K, without spin–orbit coupling. The plasma frequency is Drude's, unscreened. All electrons are taken to have one mean free path λ, which isn't calculated. Correlations that make electrons heavier are left out."], "structure": {"cell": {"a": 3.323, "c": 10.256}, "sites": [["Zr", "1a", 0, 0, 0], ["Zr", "2g", 0, 0, 0.3245], ["Au", "1d", 0.5, 0.5, 0.5], ["Zn", "2h", 0.5, 0.5, 0.1615]], "relaxed_in": "r²SCAN", "starting_structure": "a calculated one from the Alexandria database"}, "values": {"plasma_frequency_eV": 3.22, "rms_fermi_velocity_1e5_m_per_s": 3.25, "resistivity_times_mean_free_path_1e-16_ohm_m2": 16.8, "lowest_plasma_frequency_eV": 2.64, "highest_plasma_frequency_eV": 3.47, "resistivity_times_mean_free_path_along_best_axis_1e-16_ohm_m2": 14.8, "resistivity_times_mean_free_path_along_worst_axis_1e-16_ohm_m2": 22.6}, "ground_state": {"method": "r²SCAN", "program": "dft", "energy_above_hull_meV_per_atom": 48, "magnetic_order": "none"}, "notes_on_the_results": {"notes": ["The plasma frequency is 3.47 eV in the ab plane and 2.64 along c, with a root mean square of 3.22. On their own k-mesh, these sums have 0.71 states per eV and atom at the Fermi level.", "The resistivity times λ is 14.8 × 10⁻¹⁶ Ω m² in the ab plane and 22.6 along c, with a harmonic mean of 16.8."]}, "run_times": {"this_property": ["r²SCAN single point with band energies, 2 runs (6 atoms, 392 k-points): 12 s (bands at 72 k-points) and 17 s (bands at 180 k-points) on 4 vCPUs (AMD EPYC).", "r²SCAN single point with band energies, 3 runs (6 atoms, 392 k-points): from 9 s to 10 s (both of those: bands at 320 k-points) on 16 vCPUs (AMD EPYC), summing to 29 s.", "BoltzTraP2, band interpolation and Boltzmann transport, 3 runs (6 atoms): from 4 s (7 bands, 72 irreducible k-points) to 6 s (7 bands, 424 irreducible k-points) on 4 vCPUs (AMD EPYC), summing to 14 s.", "Together these used 11 vCPU-minutes."]}}